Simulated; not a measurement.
{"formula": "Zr3N4", "space_group": "I-43d", "property": "an insulator's quasiparticle gap, as photoemission measures it", "method": {"name": "G₀W₀, starting from the crystal as relaxed in r²SCAN", "program": "dft", "settings": {"start": "HSE06"}, "as_run": ["G₀W₀ from HSE06, by the DFT code, on the structure that r²SCAN relaxed in the DFT code, with the screening's full dependence on frequency and without spin–orbit coupling or phonons."], "by_quantity": ["band gap, least direct gap: G₀W₀ from HSE06"], "in_general": "One step of many-body perturbation theory corrects a starting functional's band edges for screened exchange and correlation. Excitons, phonons and spin–orbit coupling, which usually lower absorption edges, are left out. Started from r²SCAN it averaged 0.1 eV above 24 simple solids' measured gaps, and started from HSE06 0.3, scattering by 0.2. From r²SCAN, shallow filled d levels left gaps too narrow, by 1.4 eV in CuCl and 0.5 in ZnO, probably partly because our basis is incomplete. The DFT code calculates the quasiparticle levels. Our own scripts extrapolate them in plane waves and k-points, interpolate the corrections onto the crystal's denser bands, and for heavy atoms may estimate spin–orbit coupling from its effect in r²SCAN."}, "notes": ["G₀W₀ from HSE06, by the DFT code, on the structure that r²SCAN relaxed in the DFT code, with the screening's full dependence on frequency and without spin–orbit coupling or phonons."], "values": {"band_gap_by_G₀W₀_from_HSE06_in_eV": 1.69, "least_direct_gap_by_G₀W₀_from_HSE06_in_eV": 1.69, "excess_of_the_least_direct_gap_over_the_band_gap_by_G₀W₀_from_HSE06_in_eV": 0}, "structure": {"cell": {"a": 6.776}, "sites": [["Zr", "12a", 0.375, 0, 0.25], ["N", "16c", 0.0647, 0.0647, 0.0647]], "relaxed_in": "r²SCAN", "starting_structure": "a measured one from the Crystallography Open Database"}, "notes_on_the_results": {"notes": ["Band gap by G₀W₀: 1.69 eV, direct, at Γ.", "In HSE06, G₀W₀'s two edge states lie 1.56 eV apart. With bare exact exchange in place of HSE06's exchange and correlation they would lie 8.3 eV apart, so screening takes back 6.6 eV. The quasiparticles' weights Z are 0.79 at the top and 0.82 at the bottom.", "Convergence: 125 k-points, with the screening and the empty bands cut off at 100 eV, give an unconverged 1.33 eV. Extrapolating the mesh, from 64 and 125 points, changes that by 0.00 eV. Extrapolating the basis, by runs with harder PAW files and cutoffs of up to 260 eV on a coarser mesh, from r²SCAN, and by a remainder that is fitted to higher cutoffs in small cells, changes it by +0.36 eV. The numerical error is about ±0.07 eV, mostly from the basis.", "Spin–orbit coupling narrows r²SCAN's gap by 0.03 eV."], "on_the_method": {"caveats": ["The numerical error is about ±0.07 eV, mostly from the basis."], "uncertainty_of_the_calculation": {"band gap": "0.07 eV"}}}, "run_times": {"this_calculation": ["G₀W₀@HSE06 quasiparticle energies with their ground state (14 atoms, 4×4×4 k-mesh, 409 bands, 100 eV screening cutoff): 2.2 min on 4 vCPUs (AMD EPYC).", "G₀W₀@HSE06 quasiparticle energies with their ground state (14 atoms, 5×5×5 k-mesh, 409 bands, 100 eV screening cutoff): 63 s on 16 vCPUs (Intel Xeon).", "G₀W₀@r²SCAN quasiparticle energies with their ground state, 4 runs (14 atoms, 2×2×2 k-mesh): from 10 s (436 bands, 105 eV screening cutoff) to 79 s (1,537 bands, 260 eV screening cutoff) on 4 vCPUs (AMD EPYC), summing to 2.0 min.", "r²SCAN single point with band energies (14 atoms, 4×4×4 k-mesh, bands at 13 k-points): 6 s on 4 vCPUs (AMD EPYC).", "r²SCAN+SOC single point with band energies (14 atoms, 4×4×4 k-mesh, with a search for the band edges over many further k-points): 6 s on 16 vCPUs (AMD EPYC).", "Together these used 36 vCPU-minutes."]}}